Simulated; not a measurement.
{"formula": "Er2Sn2O7", "space_group": "Fd-3m", "property": "electric field gradients and quadrupole couplings", "method": {"name": "r²SCAN", "program": "our DFT code", "known_error": "In our tests on 74 crystals, 83 quadrupole couplings of various elements lay typically 10% from the measured ones, and within 25% four times in five, though small ones can be far off."}, "notes": ["The gradients are for atoms at rest. Vzz is the tensor's principal value of largest size. A coupling is the size of eQVzz/h, for the isotope's tabulated quadrupole moment Q (Stone, IAEA, INDC(NDS)-0833, 2021). A site's number counts its element's sites in the structure's order.", "Spin–orbit coupling is left out, which can move the gradients at and beside Sn. In our tests it moved some heavy elements' by next to nothing, and Bi's in Bi₂Se₃ by over half.", "Any hyperfine field from the 4f moments of Er is left out.", "The remaining notes are on the crystal's structure and ground state.", "Er is calculated as trivalent, with its 4f electrons held in the core, so their moment and levels are left out. Its PAW file is pslibrary's, regenerated with an added f projector that was set by agreement with VASP.", "The gap in r²SCAN is usually too narrow, but the 4f levels that are left out, above all Pr's and Tb's, can really lie inside a wide gap, and make the real one narrower still.", "The ground state's values with spin–orbit coupling are our DFT code's without it, plus the changes that VASP finds in r²SCAN, since our DFT code can't add it with our PAW files that hold 4f electrons in the core."], "values": {"sites": {"Er": {"Vzz_1e21_V_per_m2": null}, "Sn": {"Vzz_1e21_V_per_m2": 10.5, "asymmetry": 0.0}, "O1": {"Vzz_1e21_V_per_m2": 0.0}, "O2": {"Vzz_1e21_V_per_m2": -5.26, "asymmetry": 0.13, "Vzz_axis": "along ⟨110⟩", "isotope": "17O", "quadrupole_coupling_size_MHz": 3.26, "highest_NQR_line_MHz": 0.974}}}, "structure": {"origin_choice": 2, "cell": {"a": 10.328}, "sites": [["Er", "16c", 0, 0, 0], ["Sn", "16d", 0.5, 0.5, 0.5], ["O", "8a", 0.125, 0.125, 0.125], ["O", "48f", 0.4105, 0.125, 0.125]], "relaxed_in": "r²SCAN", "starting_structure": "a calculated one from the Materials Project"}, "ground_state": {"method": "r²SCAN", "program": "our DFT code", "energy_above_hull_meV_per_atom": 0, "magnetic_order_without_4f_moments": "none"}, "notes_on_the_results": {"notes": ["In 10²¹ V/m², Vzz comes out as −19.6 (asymmetry 0.00) at Er. That isn't given as a value, since the 4f electrons are frozen as a round shell, which leaves out their own gradient.", "By Löwdin's projections, O2's p orbital along the axis of Vzz holds 1.78 electrons, and the two across it 1.65 each on average. These counts move charge from anions to cations, so they compare only between sites with like neighbours, and to about 0.03 electron. In our tests an imbalance of under 0.2 electron followed the gradient poorly."]}, "run_times": {"this_property": ["Our DFT code, r²SCAN single point with electric field gradients (22 atoms, 5×5×5 k-mesh): 8 s on 4 vCPUs (AMD EPYC).", "Our DFT code, r²SCAN single point (22 atoms, 5×5×5 k-mesh): 13 s on 4 vCPUs (AMD EPYC).", "Together these used 84 vCPU-seconds."]}}